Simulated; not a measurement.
{"formula": "Hf2Pt9Sn", "space_group": "P4/mmm", "property": "electric field gradients and quadrupole couplings", "method": {"name": "r²SCAN", "program": "dft", "known_error": "These runs use's own PAW data, which differ from the ground state's."}, "notes": ["The gradients are for atoms at rest. Vzz is the tensor's principal value of largest size. A coupling is the size of eQVzz/h, for the isotope's tabulated quadrupole moment Q (Stone, IAEA, INDC(NDS)-0833, 2021). A site's number counts its element's sites in the structure's order.", "Spin–orbit coupling is left out, which can move the gradients at and beside Hf, Pt and Sn. In our tests it moved some heavy elements' by next to nothing, and Bi's in Bi₂Se₃ by over half."], "caution": "Some of these results are doubtful; see the notes after them.", "structure": {"cell": {"a": 4.011, "c": 12.06}, "sites": [["Hf", "2g", 0, 0, 0.3338], ["Pt", "1c", 0.5, 0.5, 0], ["Pt", "2e", 0, 0.5, 0.5], ["Pt", "2h", 0.5, 0.5, 0.3346], ["Pt", "4i", 0, 0.5, 0.1713], ["Sn", "1a", 0, 0, 0]], "relaxed_in": "r²SCAN", "starting_structure": "a calculated one from the Alexandria database"}, "values": {"sites": {"Hf": {"Vzz_1e21_V_per_m2": -0.44, "asymmetry": 0.0, "isotope": "177Hf", "quadrupole_coupling_size_MHz": 35.7, "highest_NQR_line_MHz": 7.64}, "Pt1": {"Vzz_1e21_V_per_m2": -17.9, "asymmetry": 0.0, "Vzz_axis": "along c"}, "Pt2": {"Vzz_1e21_V_per_m2": -10.4, "asymmetry": 0.15, "Vzz_axis": "at right angles to c"}, "Pt3": {"Vzz_1e21_V_per_m2": -10.3, "asymmetry": 0.0, "Vzz_axis": "along c"}, "Pt4": {"Vzz_1e21_V_per_m2": -14.5, "asymmetry": 0.12, "Vzz_axis": "at right angles to c"}, "Sn": {"Vzz_1e21_V_per_m2": 2.42, "asymmetry": 0.0}}}, "ground_state": {"method": "r²SCAN", "program": "dft", "energy_above_hull_meV_per_atom": 0, "magnetic_order": "none"}, "notes_on_the_results": {"notes": ["By Löwdin's projections in the DFT code, Pt1's d orbitals hold 9.09 electrons, and dxy + dx²−y² − (dxz + dyz)/2 − dz² is −0.01, with z along the axis of Vzz; Pt2's d orbitals hold 8.98 electrons, and dxy + dx²−y² − (dxz + dyz)/2 − dz² is −0.02, with z along the axis of Vzz; Pt4's d orbitals hold 9.03 electrons, and dxy + dx²−y² − (dxz + dyz)/2 − dz² is −0.02, with z along the axis of Vzz. These counts move charge from anions to cations, so they compare only between sites with like neighbours, and to about 0.03 electron. A positive imbalance makes Vzz more positive, but uneven p orbitals, which aren't counted, often outweigh it.", "The gradient at Pt1, Pt2, Pt3 and Pt4 is what is left of large parts that cancel.", "At Hf and Sn, a coarser mesh of k-points may change the gradient by up to a quarter, or by 0.04 × 10²¹ V/m² where it is small.", "We haven't compared a gradient at Pt1, Pt2, Pt3 and Pt4 with measurement, so the known error doesn't cover it."]}, "run_times": {"this_property": ["r²SCAN single point with electric field gradients (12 atoms, 968 k-points): 87 s on 4 vCPUs (Intel Xeon).", "r²SCAN single point with electric field gradients on a coarser k-mesh as a check (12 atoms, 432 k-points): 19 s on 4 vCPUs (Intel Xeon).", "r²SCAN single point (12 atoms, 432 k-points): 43 s on 4 vCPUs (AMD EPYC).", "Together these used 9.9 vCPU-minutes."]}}